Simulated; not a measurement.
{"formula": "DyNi9In2", "space_group": "P4/mbm", "property": "Bader charges", "method": {"name": "r²SCAN, with Bader's analysis of the density", "program": "our DFT code", "known_error": "In our tests on ten compounds of lanthanides with 4f in the core, our DFT code's charge on the lanthanide was 0.03 to 0.08 e higher than VASP's, and no other element's differed by more."}, "notes": ["Sites are numbered by element in the order of the structure's list, and are given only where an element's atoms differ by 0.05 e or more.", "A Bader charge is not an oxidation state: in a salt it's usually smaller, and in an alloy it also counts how the atoms share the space.", "Our own script averages the atoms' charges, and gives any maximum of the density on a bond between two like atoms of a non-metal or metalloid to those atoms.", "Electrons between the atoms, as in an electride, count as an atom's unless the density has a maximum there.", "The remaining notes are on the crystal's structure and ground state.", "Dy is calculated as trivalent, with its 4f electrons held in the core, so their moment and levels are left out. Its PAW file is pslibrary's, regenerated with an added f projector that was set by agreement with VASP.", "r²SCAN can give a metal moments that are too large, or that the real one lacks, and can choose the wrong order."], "values": {"mean_charges_e": {"Dy": 1.63, "Ni": -0.27, "In": 0.4}, "charges_of_unlike_sites_e": {"Ni1": -0.16, "Ni2": -0.23, "Ni3": -0.34}, "mean_basin_volumes_Å3": {"Dy": 15.6, "Ni": 12.5, "In": 16.1}}, "structure": {"cell": {"a": 8.137, "c": 4.838}, "sites": [["Dy", "2a", 0, 0, 0], ["Ni", "2c", 0, 0.5, 0.5], ["Ni", "8j", 0.0642, 0.206, 0.5], ["Ni", "8k", 0.1763, 0.6763, 0.2519], ["In", "4g", 0.3752, 0.8752, 0]], "relaxed_in": "r²SCAN", "starting_structure": "a calculated one from the Materials Project"}, "ground_state": {"method": "r²SCAN", "program": "our DFT code", "energy_above_hull_meV_per_atom": 8, "magnetic_order_without_4f_moments": "antiferromagnetic"}, "run_times": {"this_property": ["Our DFT code, r²SCAN single point with Bader charges (48 atoms, 150 k-points, spin-polarised): 2.5 min on 16 vCPUs (AMD EPYC)."]}}